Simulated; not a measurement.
{"material": "amorphous Nb₀.₈Y₀.₂O₂.₃ on monolayer WSe₂", "family": "amorphous insulators on monolayer channels", "design": {"channel": "WSe2", "host": "Nb", "guest": "Y", "share": 0.2, "nitrogen": 0}, "what": "one periodic stack of amorphous Nb₀.₈Y₀.₂O₂.₃ and monolayer WSe₂, with two interfaces", "formula": "Nb29W12Y7H8O87Se24", "method": "A stack is periodic, with one perfect trigonal prismatic sheet of 12 formula units between the two faces of a film of the insulator. The film was melted and quenched alone by the learned potential PET-MAD, with every mass set to 25 u, and four hydrogens on each face, which extra anions balance (two H₂O in an oxide). Restraints kept it within 21 Å, the anions apart, and each hydrogen on an anion near its face. That potential, with D3's dispersion, laid the sheet on the film and set the stack's height. Then r²SCAN+rVV10 relaxed its atoms for up to about eight steps at Γ, and r²SCAN at one other k-point lined up the sheet and the film's middle by the potentials at their atoms. The insulator's edges are medians over 6 cells of the glass alone, which PET-MAD quenched and r²SCAN relaxed. They are from PBE0 with 1/ε∞ of exact exchange, in one snapshot of PET-MAD's zero-point and 300 K vibrations. The sheet is cut from the 2H crystal, as r²SCAN+rVV10 relaxes that. Its edges are the free sheet's in HSE06, each moved as spin–orbit coupling moves r²SCAN's. The code is our DFT code, but for the crystal, the spin–orbit shifts and the glass's ε∞, which are VASP's.", "check_against_measurements": {"summary": "This method failed its check, against 20 barriers for holes by photoemission on MoS₂ and WS₂ of one or more layers. A change of insulator was 1.31 eV off (root mean square), where 0.5 was allowed and predicting no change gives 1.28. The values were 1.0 eV off, and the worst, one each of TiO₂ and ZnO, 2.5 eV. Three changes of channel on silica were 0.95 eV off, against 0.57. Six conduction edges by internal photoemission were from 0.4 eV too low to 1.4 eV too high. These figures are from before hydrogen was tethered to the anions in the melt. The channel's gap, which the barrier for electrons subtracts, is unchecked, as are the density, the permittivity and the bonds.", "properties": {}}, "caveats": ["The barriers rest on the dipoles of the film's faces, which the potential and the assumed amount of hydrogen set, and the standard errors leave that out. The potential feels no long-range field, and nothing keeps a film unpolarised. So a stack's barriers are for the film's middle, between faces whose own can differ by 2 eV. An insulator that is grown on a sheet may meet it quite differently, and its screening of the sheet's gap isn't included.", "A stack has a gap if r²SCAN gives it over 0.3 eV at its one k-point. The others are averaged in, and the mean is unsound if they are the majority.", "By our own rule, a cell is partly crystallised if its cations' strongest Bragg peak is over half a perfect crystal's. Glassy ones have 0.15 to 0.4 of it, and some lie between.", "The hybrid's gaps of these glasses can miss those of real films by about 2 eV either way. Silica's is 9.9 eV against a measured 8.9 (Afanas'ev and Stesmans, 2000).", "The quick quench leaves defects in some films, such as molecules of water, or silicon with under four anions."], "this_stack": {"electron_barrier_ev": -0.121, "hole_barrier_ev": 3.662, "r2scan_gap_at_one_k_point_ev": 1.224}, "mean_of_all_stacks": {"electron_barrier_ev": -0.048, "hole_barrier_ev": 3.588, "percent_with_a_gap": 100.0}, "partly_crystallised": false, "strongest_bragg_peak_of_the_cations": 0.202, "closest_pair_across_without_hydrogen": {"atoms": "Se–O", "angstrom": 2.87}, "hydrogens_on_no_anion": 0, "oxygens_with_two_or_more_hydrogens": 2, "quench_ps": 15.0, "structure_from_learned_potential": {"lattice_angstrom": [[11.424, 0.0, 0.0], [-5.712, 9.894, 0.0], [0.0, 0.0, 25.136]], "sites_fractional": [["W", 0.1452, 0.6605, 0.0613], ["Se", 0.8113, 0.3272, 0.9946], ["Se", 0.811, 0.3264, 0.1271], ["W", 0.3115, 0.9938, 0.0609], ["Se", 0.9787, 0.6599, 0.9957], ["Se", 0.9766, 0.6596, 0.1265], ["W", 0.1446, 0.1597, 0.0612], ["Se", 0.8109, 0.8254, 0.9949], ["Se", 0.8111, 0.8269, 0.127], ["W", 0.3105, 0.4921, 0.0612], ["Se", 0.9787, 0.1601, 0.9946], ["Se", 0.9776, 0.1599, 0.1271], ["W", 0.4783, 0.8273, 0.0606], ["Se", 0.1447, 0.4938, 0.9953], ["Se", 0.1439, 0.493, 0.1272], ["W", 0.4762, 0.3251, 0.062], ["Se", 0.1448, 0.9934, 0.9947], ["Se", 0.1449, 0.9931, 0.1274], ["W", 0.644, 0.6593, 0.0612], ["Se", 0.3113, 0.326, 0.9952], ["Se", 0.3099, 0.3261, 0.128], ["W", 0.8117, 0.9936, 0.0607], ["Se", 0.4775, 0.6591, 0.9951], ["Se", 0.4773, 0.6599, 0.1267], ["W", 0.6447, 0.1602, 0.0608], ["Se", 0.311, 0.8265, 0.9945], ["Se", 0.3124, 0.8275, 0.1266], ["W", 0.81, 0.4922, 0.061], ["Se", 0.4778, 0.1604, 0.9949], ["Se", 0.4781, 0.1589, 0.1276], ["W", 0.9783, 0.8274, 0.061], ["Se", 0.6417, 0.4911, 0.9962], ["Se", 0.6442, 0.4929, 0.1277], ["W", 0.9775, 0.3261, 0.0609], ["Se", 0.645, 0.9935, 0.9944], ["Se", 0.6453, 0.994, 0.1264], ["O", 0.3839, 0.3277, 0.6639], ["O", 0.9151, 0.5624, 0.2948], ["O", 0.9187, 0.2559, 0.6861], ["O", 0.8727, 0.7947, 0.648], ["Nb", 0.3548, 0.791, 0.6319], ["O", 0.3504, 0.8068, 0.7115], ["O", 0.9333, 0.4876, 0.8276], ["O", 0.9092, 0.0395, 0.6264], ["Nb", 0.6198, 0.3504, 0.4973], ["Nb", 0.0418, 0.6119, 0.7764], ["Nb", 0.5533, 0.927, 0.7271], ["O", 0.7871, 0.8134, 0.5565], ["Nb", 0.3004, 0.203, 0.714], ["Y", 0.4068, 0.5175, 0.6308], ["O", 0.9211, 0.0491, 0.4902], ["O", 0.547, 0.301, 0.4159], ["O", 0.9441, 0.688, 0.5473], ["O", 0.5374, 0.7352, 0.4924], ["O", 0.2782, 0.6134, 0.6073], ["O", 0.7318, 0.2431, 0.6194], ["O", 0.7292, 0.2112, 0.3729], ["O", 0.1529, 0.367, 0.8716], ["O", 0.4663, 0.2491, 0.753], ["O", 0.4239, 0.8994, 0.5706], ["O", 0.555, 0.6367, 0.3952], ["Y", 0.4697, 0.8287, 0.4279], ["Y", 0.0452, 0.1529, 0.5619], ["O", 0.4895, 0.8287, 0.2296], ["O", 0.3758, 0.3933, 0.4123], ["O", 0.4162, 0.5795, 0.8385], ["O", 0.18, 0.3586, 0.5962], ["Nb", 0.1102, 0.4551, 0.5602], ["O", 0.3957, 0.5166, 0.7376], ["O", 0.7004, 0.0053, 0.2889], ["O", 0.6224, 0.54, 0.8179], ["O", 0.2828, 0.0399, 0.6843], ["Nb", 0.7085, 0.8465, 0.6259], ["O", 0.1392, 0.682, 0.2311], ["Nb", 0.4915, 0.9282, 0.2939], ["O", 0.6264, 0.1773, 0.5179], ["Nb", 0.3938, 0.5785, 0.3428], ["Nb", 0.8273, 0.1541, 0.3256], ["O", 0.4864, 0.4968, 0.3161], ["O", 0.3287, 0.5917, 0.4186], ["Nb", 0.7663, 0.5067, 0.8379], ["Nb", 0.1212, 0.7544, 0.4914], ["Nb", 0.7442, 0.8861, 0.4938], ["O", 0.2015, 0.433, 0.3454], ["Nb", 0.8594, 0.3974, 0.6633], ["O", 0.2598, 0.2836, 0.7873], ["O", 0.2189, 0.0374, 0.7823], ["O", 0.519, 0.7675, 0.6536], ["O", 0.313, 0.878, 0.285], ["O", 0.4775, 0.9876, 0.3697], ["Nb", 0.6027, 0.2118, 0.7713], ["O", 0.3655, 0.1405, 0.3568], ["O", 0.8173, 0.5376, 0.6468], ["Nb", 0.2523, 0.9155, 0.7535], ["O", 0.2341, 0.4355, 0.4924], ["O", 0.6175, 0.3766, 0.3218], ["O", 0.772, 0.5902, 0.3814], ["Nb", 0.9325, 0.1058, 0.6967], ["O", 0.7322, 0.9498, 0.6942], ["O", 0.5362, 0.0043, 0.6602], ["O", 0.7796, 0.3956, 0.4682], ["O", 0.129, 0.6029, 0.514], ["O", 0.5624, 0.8012, 0.7758], ["O", 0.4425, 0.4996, 0.547], ["Nb", 0.953, 0.6672, 0.3539], ["O", 0.9967, 0.5171, 0.7128], ["O", 0.6326, 0.649, 0.619], ["O", 0.1631, 0.526, 0.7832], ["O", 0.8818, 0.6501, 0.7838], ["O", 0.6788, 0.9633, 0.5767], ["O", 0.1941, 0.0137, 0.4302], ["O", 0.9332, 0.9424, 0.7431], ["O", 0.6986, 0.6822, 0.7284], ["O", 0.1188, 0.1771, 0.7007], ["Y", 0.085, 0.5124, 0.294], ["O", 0.6815, 0.0907, 0.7636], ["Nb", 0.5604, 0.2063, 0.3443], ["O", 0.728, 0.3331, 0.7243], ["O", 0.6585, 0.3049, 0.8359], ["O", 0.9967, 0.3479, 0.4189], ["Y", 0.2468, 0.9038, 0.3693], ["O", 0.0265, 0.8524, 0.3414], ["Nb", 0.5516, 0.6293, 0.7749], ["O", 0.5535, 0.1218, 0.2797], ["Nb", 0.5871, 0.4874, 0.3805], ["O", 0.6741, 0.4623, 0.5575], ["O", 0.1916, 0.7736, 0.8055], ["O", 0.0694, 0.7804, 0.7227], ["Nb", 0.5931, 0.0861, 0.587], ["O", 0.7937, 0.818, 0.4402], ["O", 0.9183, 0.0894, 0.3633], ["O", 0.4521, 0.1345, 0.594], ["Nb", 0.7984, 0.6368, 0.5894], ["O", 0.2083, 0.8246, 0.6293], ["O", 0.1493, 0.2046, 0.4277], ["Nb", 0.1682, 0.3823, 0.4208], ["O", 0.801, 0.5718, 0.9012], ["Y", 0.9892, 0.9787, 0.4115], ["O", 0.1948, 0.9159, 0.5311], ["O", 0.6707, 0.9885, 0.4585], ["O", 0.9696, 0.2941, 0.531], ["O", 0.5927, 0.5038, 0.4659], ["O", 0.2809, 0.8241, 0.4471], ["O", 0.1745, 0.0885, 0.5963], ["Nb", 0.2688, 0.0019, 0.5975], ["O", 0.9389, 0.2959, 0.283], ["Nb", 0.3275, 0.1992, 0.4282], ["O", 0.3073, 0.5867, 0.2718], ["O", 0.9932, 0.4664, 0.6085], ["O", 0.0088, 0.7369, 0.4364], ["O", 0.1194, 0.665, 0.3579], ["Nb", 0.8958, 0.7786, 0.7215], ["O", 0.4489, 0.0113, 0.7678], ["Nb", 0.447, 0.5452, 0.4786], ["Nb", 0.2585, 0.4527, 0.8097], ["O", 0.9379, 0.1798, 0.7846], ["O", 0.4711, 0.7742, 0.3394], ["Y", 0.81, 0.216, 0.4649], ["O", 0.4006, 0.2245, 0.4949], ["H", 0.2099, 0.7681, 0.2493], ["H", 0.0585, 0.689, 0.2287], ["H", 0.5752, 0.8355, 0.2217], ["H", 0.3632, 0.663, 0.2485], ["H", 0.2134, 0.2026, 0.8088], ["H", 0.9492, 0.2676, 0.7757], ["H", 0.841, 0.1282, 0.7931], ["H", 0.0611, 0.3463, 0.877]]}, "structure_after_r2scan": {"lattice_angstrom": [[11.424, 0.0, 0.0], [-5.712, 9.894, 0.0], [0.0, 0.0, 25.136]], "sites_fractional": [["W", 0.1426, 0.6671, 0.0592], ["Se", 0.8079, 0.334, 0.9917], ["Se", 0.8078, 0.333, 0.1251], ["W", 0.3083, 0.9996, 0.0585], ["Se", 0.9764, 0.6668, 0.9931], ["Se", 0.9738, 0.6667, 0.1247], ["W", 0.1414, 0.1666, 0.0585], ["Se", 0.8077, 0.8319, 0.9918], ["Se", 0.8075, 0.8333, 0.1249], ["W", 0.3076, 0.4987, 0.0586], ["Se", 0.9749, 0.1667, 0.9918], ["Se", 0.974, 0.166, 0.1248], ["W", 0.4749, 0.8331, 0.0583], ["Se", 0.1415, 0.5006, 0.9924], ["Se", 0.1409, 0.4986, 0.1252], ["W", 0.4734, 0.3321, 0.0594], ["Se", 0.1414, 0.9997, 0.992], ["Se", 0.1417, 1.0, 0.125], ["W", 0.6411, 0.6659, 0.0586], ["Se", 0.3084, 0.3328, 0.9922], ["Se", 0.3068, 0.3324, 0.1256], ["W", 0.8082, 0.9995, 0.058], ["Se", 0.4743, 0.6656, 0.992], ["Se", 0.4743, 0.6656, 0.1245], ["W", 0.6417, 0.1671, 0.0583], ["Se", 0.3079, 0.8327, 0.992], ["Se", 0.3099, 0.8344, 0.125], ["W", 0.8072, 0.4993, 0.0587], ["Se", 0.4745, 0.1669, 0.9922], ["Se", 0.4748, 0.1654, 0.1253], ["W", 0.9746, 0.8337, 0.0585], ["Se", 0.6385, 0.4976, 0.9931], ["Se", 0.6409, 0.4995, 0.1255], ["W", 0.974, 0.333, 0.0584], ["Se", 0.6413, 1.0, 0.9917], ["Se", 0.6425, 0.0006, 0.1243], ["O", 0.3859, 0.3254, 0.6637], ["O", 0.9122, 0.5559, 0.2989], ["O", 0.9197, 0.2537, 0.6859], ["O", 0.8755, 0.7932, 0.6481], ["Nb", 0.3557, 0.7907, 0.6323], ["O", 0.35, 0.8042, 0.7115], ["O", 0.9366, 0.4849, 0.8281], ["O", 0.9098, 0.0346, 0.6273], ["Nb", 0.6192, 0.3486, 0.4984], ["Nb", 0.0444, 0.6077, 0.7767], ["Nb", 0.5534, 0.9241, 0.7278], ["O", 0.7867, 0.8089, 0.5573], ["Nb", 0.3026, 0.2017, 0.714], ["Y", 0.4081, 0.5163, 0.6323], ["O", 0.9203, 0.0463, 0.4922], ["O", 0.5462, 0.299, 0.4176], ["O", 0.9472, 0.6882, 0.5487], ["O", 0.538, 0.7347, 0.4929], ["O", 0.2802, 0.6131, 0.6077], ["O", 0.734, 0.241, 0.6198], ["O", 0.7295, 0.2106, 0.3749], ["O", 0.1557, 0.3577, 0.8716], ["O", 0.467, 0.2475, 0.7536], ["O", 0.424, 0.8994, 0.5706], ["O", 0.5544, 0.6352, 0.3965], ["Y", 0.4707, 0.831, 0.4288], ["Y", 0.0462, 0.1512, 0.5631], ["O", 0.4896, 0.8286, 0.23], ["O", 0.375, 0.3909, 0.4142], ["O", 0.4194, 0.5782, 0.8389], ["O", 0.1815, 0.3578, 0.597], ["Nb", 0.1125, 0.4546, 0.5606], ["O", 0.4, 0.5124, 0.7383], ["O", 0.7002, 0.0068, 0.2909], ["O", 0.6245, 0.5365, 0.8171], ["O", 0.2857, 0.0389, 0.6849], ["Nb", 0.7097, 0.8448, 0.6274], ["O", 0.1405, 0.68, 0.2299], ["Nb", 0.4922, 0.9264, 0.2936], ["O", 0.6255, 0.1733, 0.5182], ["Nb", 0.3953, 0.5796, 0.3439], ["Nb", 0.8278, 0.1558, 0.3271], ["O", 0.4842, 0.494, 0.3176], ["O", 0.3291, 0.5916, 0.4194], ["Nb", 0.7689, 0.5034, 0.8382], ["Nb", 0.1235, 0.7543, 0.4925], ["Nb", 0.743, 0.8832, 0.4951], ["O", 0.2026, 0.4332, 0.3466], ["Nb", 0.8611, 0.3955, 0.6642], ["O", 0.2576, 0.2774, 0.7866], ["O", 0.2182, 0.0322, 0.7828], ["O", 0.5199, 0.767, 0.6547], ["O", 0.3152, 0.8805, 0.2861], ["O", 0.4779, 0.9898, 0.3711], ["Nb", 0.6034, 0.2107, 0.7726], ["O", 0.3636, 0.1402, 0.3587], ["O", 0.8203, 0.5377, 0.6487], ["Nb", 0.2529, 0.9118, 0.7538], ["O", 0.2351, 0.436, 0.4932], ["O", 0.6148, 0.3741, 0.3237], ["O", 0.7704, 0.5887, 0.3837], ["Nb", 0.935, 0.1048, 0.698], ["O", 0.7336, 0.9476, 0.6956], ["O", 0.5366, 0.0007, 0.6602], ["O", 0.7786, 0.3922, 0.4694], ["O", 0.1343, 0.6048, 0.5155], ["O", 0.56, 0.799, 0.7753], ["O", 0.4451, 0.5015, 0.5482], ["Nb", 0.9538, 0.6654, 0.3563], ["O", 0.001, 0.5136, 0.7126], ["O", 0.6342, 0.6482, 0.621], ["O", 0.1641, 0.5174, 0.7835], ["O", 0.883, 0.6428, 0.7821], ["O", 0.678, 0.9585, 0.5776], ["O", 0.1916, 0.011, 0.4317], ["O", 0.9387, 0.9393, 0.7423], ["O", 0.7016, 0.6848, 0.7295], ["O", 0.1206, 0.1777, 0.7001], ["Y", 0.0864, 0.5145, 0.2936], ["O", 0.6819, 0.0888, 0.7651], ["Nb", 0.5591, 0.2029, 0.3459], ["O", 0.7298, 0.3311, 0.7251], ["O", 0.658, 0.3008, 0.837], ["O", 0.9984, 0.3512, 0.4196], ["Y", 0.2463, 0.9038, 0.3693], ["O", 0.0245, 0.85, 0.3436], ["Nb", 0.5531, 0.6263, 0.7763], ["O", 0.5533, 0.1221, 0.2812], ["Nb", 0.5867, 0.4848, 0.3817], ["O", 0.6767, 0.4624, 0.5583], ["O", 0.1952, 0.7688, 0.8053], ["O", 0.0728, 0.7766, 0.7223], ["Nb", 0.5944, 0.0851, 0.5873], ["O", 0.7925, 0.8163, 0.441], ["O", 0.9155, 0.0918, 0.3677], ["O", 0.4559, 0.1357, 0.5954], ["Nb", 0.8011, 0.6361, 0.5904], ["O", 0.2097, 0.8247, 0.6294], ["O", 0.1491, 0.2034, 0.4291], ["Nb", 0.1686, 0.3821, 0.4213], ["O", 0.8053, 0.5742, 0.9], ["Y", 0.9873, 0.9776, 0.4123], ["O", 0.1955, 0.9176, 0.5316], ["O", 0.6717, 0.9877, 0.4601], ["O", 0.9719, 0.2933, 0.531], ["O", 0.5923, 0.5014, 0.4671], ["O", 0.281, 0.8245, 0.4478], ["O", 0.1783, 0.0902, 0.598], ["Nb", 0.2714, 0.0025, 0.5977], ["O", 0.9426, 0.2973, 0.2855], ["Nb", 0.3263, 0.197, 0.4296], ["O", 0.3102, 0.5906, 0.2736], ["O", 0.9927, 0.4626, 0.6084], ["O", 0.007, 0.7283, 0.438], ["O", 0.1229, 0.6671, 0.3583], ["Nb", 0.8981, 0.7745, 0.7216], ["O", 0.4502, 0.0099, 0.7669], ["Nb", 0.4471, 0.5441, 0.4796], ["Nb", 0.2606, 0.4475, 0.8116], ["O", 0.9265, 0.1643, 0.7844], ["O", 0.4738, 0.7764, 0.3413], ["Y", 0.8114, 0.2134, 0.4654], ["O", 0.4003, 0.2214, 0.4964], ["H", 0.2093, 0.7686, 0.2452], ["H", 0.0673, 0.6908, 0.2161], ["H", 0.5733, 0.8359, 0.2179], ["H", 0.3666, 0.6637, 0.2489], ["H", 0.2102, 0.1962, 0.8082], ["H", 0.9603, 0.2609, 0.7829], ["H", 0.8254, 0.1273, 0.7856], ["H", 0.0645, 0.3246, 0.8835]]}, "definitions": "The barrier for holes is the channel's valence edge less the insulator's, and that for electrons is the insulator's conduction edge less the channel's. By our own rule, the glass's valence edge passes over one filled level for every 20 anions, which in oxides usually puts it 0.2 to 0.7 eV under the highest, and with nitrogen can put it further. Its conduction edge passes over up to as many empty levels that are spread over fewer than ten atoms.", "run_times": ["r²SCAN and HSE06 on the channel in our DFT code, 2 runs (3 to 12 atoms): 24 to 45 s each on 16 vCPUs (AMD EPYC, Intel Xeon).", "melt, quench and vibrations of the glass with PET-MAD, 6 runs (99 atoms): 2,454 to 2,585 s each on 4 vCPUs (AMD EPYC).", "r²SCAN relaxation of the glass in our DFT code, 6 runs (99 atoms): 217 to 1,347 s each on 16 vCPUs (AMD EPYC, Intel Xeon).", "levels of the glass in our DFT code, once with HSE06 and twice with dielectric-dependent PBE0, 6 runs (99 atoms): 314 to 1,065 s each on 16 vCPUs (AMD EPYC, Intel Xeon).", "melt and quench of the film with PET-MAD, 16 runs (131 atoms): 2,088 to 4,476 s each on 4 vCPUs (AMD EPYC).", "relaxation of the sheet on the film with PET-MAD and D3, 16 runs (167 atoms): 264 to 765 s each on 4 vCPUs (AMD EPYC, Intel Xeon).", "r²SCAN+rVV10 relaxation of the stack in our DFT code, 16 runs (167 atoms): 78 to 166 s each on 16 vCPUs (AMD EPYC)."]}